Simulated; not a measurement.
{"formula": "Ti3GeC", "space_group": "Cmcm", "property": "surface energy and work function", "of": {"face": "(0 0 1)", "terminations": ["Ti, with C at 0.38 Å beneath it as cut", "TiGe, with Ti at 1.69 Å beneath it as cut"]}, "method": {"name": "r²SCAN on a slab", "program": "dft", "known_error": "In our r²SCAN tests, work functions were 0.2 eV too low on average and up to 0.7 (37 faces of 16 crystals), and five elements' mean surface energies within 21% of measurement; compounds' are untested."}, "notes": ["The surface stress is rough: in our test on one face of a metal, it went from 0.8 to 1.9 N/m with the mesh and the thickness.", "The cut breaks 29.8 Ti–Ti (2.96 to 3.37 Å), 17.9 Ti–Ge (2.66 to 2.75 Å) and 6.0 Ti–C (2.12 Å) bonds per nm², for the two new faces together.", "The slab's two sides differ, so its energy and stress are their means, and any pair of numbers is in the order of the terminations.", "The slab is bare and stoichiometric. A learned potential (PET-OMat) chose its cut and starting positions, from which r²SCAN relaxed it, with its middle held. A reconstruction may have been missed, and no other thickness was tried."], "structure": {"cell": {"a": 3.187, "b": 10.52, "c": 8.26}, "sites": [["Ti", "4c", 0, 0.0466, 0.25], ["Ti", "8f", 0, 0.3718, 0.0457], ["Ge", "4c", 0, 0.7484, 0.25], ["C", "4a", 0, 0, 0]], "relaxed_in": "r²SCAN", "starting_structure": "a calculated one from the Alexandria database", "slab": {"atoms": 20, "thickness_A": 16.5, "surface_cell": {"a": 3.19, "b": 5.5, "gamma": 73.1}}}, "values": {"mean_surface_energy_J_per_m2": 2.35, "work_function_eV": [3.65, 4.08], "mean_tensile_surface_stress_averaged_over_directions_N_per_m": 2.7, "outer_atoms_move_out_from_slab_middle_A": [{"Ti": -0.07}, {"Ti": -0.12, "Ge": 0.09}]}, "ground_state": {"method": "r²SCAN", "program": "dft", "energy_above_hull_meV_per_atom": 0, "magnetic_order": "none"}, "run_times": {"this_property": ["The learned potential PET-OMat, first guess at the structure, which DFT may not use (10 atoms): 8 s on 4 vCPUs (AMD EPYC).", "The learned potential PET-OMat, screening and relaxations of candidate slabs, 3 runs (at most 112 atoms): from 33 s (1 face) to 5.2 min (14 faces) on 16 vCPUs (AMD EPYC), summing to 6.5 min.", "r²SCAN relaxation in a fixed cell, 4 runs (cell with vacuum): from 36 s (20 atoms, 84 k-points, 6 steps) to 2.2 min (50 atoms, 30 k-points, 5 steps) on 16 vCPUs, summing to 4.3 min.", "r²SCAN single point, 8 runs: from 10 s (10 atoms, 1,547 k-points) to 2.7 min (60 atoms, 63 k-points, cell with vacuum) on 16 vCPUs, summing to 6.8 min.", "Together these used 4.7 vCPU-hours.", "These runs were for 4 cuts of its faces together."]}}